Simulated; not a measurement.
{"formula": "Hf2TiNi2Pd2As4", "space_group": "Pm", "property": "relaxed structure and formation energy", "method": {"name": "r²SCAN", "program": "dft", "known_error": "On compounds other than oxides and halides in our tests, it missed measured formation enthalpies by 0.06 eV per atom and volumes by 1.6% on average. Its competing phases and elements may have used any of our builds. Put on one zero, their energies agreed within 0.13 meV per atom in nine of ten, but about one magnetic run in fifty ended in another state."}, "notes": ["A learned potential took the relaxation's first steps, and DFT finished it. No distortion of lower symmetry was looked for, except any that an order of spins or orbitals brings, so the crystal may be unstable against one.", "The values with spin–orbit coupling rest on a further run, with no atom moved. All the others leave it out.", "The hull is built from a list of measured and predicted phases of these elements, in the same method. Most of those were relaxed by a learned potential and then loosely by DFT, which in a few left the potential's cell as it was.", "In our tests the cohesive energies of 22 transition metals missed by 0.4 eV per atom on average, and a compound carries its elements' errors in proportion.", "The states at the Fermi level are averaged over about 0.1 eV.", "A label such as Hf1 counts that element's sites, in the structure's order.", "The formation energy is relative to hcp Hf, ω-Ti (lower in r²SCAN than its usual form), ferromagnetic fcc Ni, fcc Pd (ferromagnetic in r²SCAN, unlike the real metal; the moments lower that metal by about 10 meV per Pd atom) and black As (not its usual form).", "Our list of phases has no other structure of this formula, so none was compared."], "values": {"formation_energy_eV_per_atom": -0.774, "energy_above_hull_meV_per_atom": 37, "cohesive_energy_eV_per_atom": 4.99, "band_gap_eV": 0.0, "states_at_fermi_level_per_eV_per_atom": 0.1, "unenhanced_sommerfeld_coefficient_mJ_per_K2_per_mol_of_atoms": 0.24, "density_g_per_cm3": 9.5, "volume_Å3_per_atom": 16.45, "magnetic_order": "none", "formation_energy_with_spin_orbit_eV_per_atom": -0.772, "band_gap_with_spin_orbit_eV": 0.0, "states_at_fermi_level_with_spin_orbit_per_eV_per_atom": 0.1, "dimensions_of_bonding": 3, "is_polar": true, "nearest_neighbours_Å": {"Ni–As": 2.4, "Pd–As": 2.44, "Ti–As": 2.51, "Hf–As": 2.68}, "neighbours": {"Hf1": "5 As (1 at 2.74, 2 at 2.78 and 2 at 2.84 Å), 3 Ni (1 at 2.83 and 2 at 2.84 Å), 3 Pd (2 at 2.89 and 1 at 3.21 Å), 2 Ti at 3.26 and 3.45 Å and 2 Hf at 3.41 Å [1 more As at 3.81 Å]", "Hf2": "5 As (2 at 2.68, 1 at 2.82 and 2 at 2.85 Å), 3 Pd (1 at 2.80 and 2 at 2.99 Å), 3 Ni (2 at 2.88 and 1 at 3.04 Å) and 2 Hf at 3.41 Å [1 more As at 3.71 Å]", "Ti": "5 As (1 at 2.51, 2 at 2.58 and 2 at 2.69 Å), 3 Ni (2 at 2.92 and 1 at 3.15 Å), 3 Pd (1 at 2.94 and 2 at 3.06 Å) and 2 Hf at 3.26 and 3.45 Å", "Ni1": "4 As (1 at 2.40, 2 at 2.45 and 1 at 2.68 Å), 2 Pd at 2.66 Å and 3 Hf (1 at 2.83 and 2 at 2.88 Å) [NiAs₄ tetrahedron, uneven bonds, angles 99 to 116°]", "Ni2": "4 As (2 at 2.45, 1 at 2.48 and 1 at 2.57 Å), 3 Hf (2 at 2.84 and 1 at 3.04 Å), 2 Pd at 2.88 Å and 2 Ti at 2.92 Å", "Pd1": "4 As (1 at 2.44, 2 at 2.47 and 1 at 2.49 Å), 2 Ni at 2.88 Å, 1 Ti at 2.94 Å and 3 Hf (2 at 2.99 and 1 at 3.21 Å)", "Pd2": "4 As (1 at 2.47, 2 at 2.50 and 1 at 2.58 Å), 2 Ni at 2.66 Å, 3 Hf (1 at 2.80 and 2 at 2.89 Å) and 2 Ti at 3.06 Å [PdAs₄ tetrahedron, angles 98 to 118°]", "As1": "3 Pd (1 at 2.44 and 2 at 2.50 Å), 1 Ti at 2.51 Å, 1 Ni at 2.68 Å and 2 Hf at 2.85 Å", "As2": "3 Ni (1 at 2.40 and 2 at 2.45 Å), 1 Pd at 2.49 Å and 3 Hf (2 at 2.68 and 1 at 2.74 Å)", "As3": "3 Pd at 2.47 Å, 1 Ni at 2.57 Å, 2 Ti at 2.69 Å and 3 Hf (2 at 2.78 and 1 at 2.82 Å)", "As4": "3 Ni (2 at 2.45 and 1 at 2.48 Å), 1 Pd at 2.58 Å, 2 Ti at 2.58 Å and 2 Hf at 2.84 Å"}, "shortest_distances_of_other_pairs_Å": {"Ti–Ti": 3.79, "Ni–Ni": 3.79, "Pd–Pd": 3.79}, "lowest_mixture_of_other_formulas": [{"formula": "Hf3Pd4As4", "space_group": "Pm", "share_of_atoms": 0.43, "formation_energy_eV_per_atom": -0.847, "structure_is_from": "OQMD"}, {"formula": "Ti3Ni4As4", "space_group": "Pm", "share_of_atoms": 0.333, "formation_energy_eV_per_atom": -0.76, "structure_is_from": "OQMD"}, {"formula": "Hf3Ni3As4", "space_group": "I-43d", "share_of_atoms": 0.199, "formation_energy_eV_per_atom": -0.851, "structure_is_from": "Alexandria"}, {"formula": "HfPd5As", "space_group": "P4/mmm", "share_of_atoms": 0.034, "formation_energy_eV_per_atom": -0.684, "structure_is_from": "Alexandria"}, {"formula": "NiPd2As2", "space_group": "Ibam", "share_of_atoms": 0.004, "formation_energy_eV_per_atom": -0.381, "structure_is_by_analogy": true}], "energy_above_that_mixture_meV_per_atom": 37}, "structure": {"cell": {"a": 6.424, "b": 3.792, "c": 7.429, "beta": 90.9}, "sites": [["Hf", "1a", 0, 0, 0], ["Hf", "1b", 0.0788, 0.5, 0.3765], ["Ti", "1a", 0.5131, 0, 0.8713], ["Ni", "1a", 0.9092, 0, 0.6259], ["Ni", "1b", 0.7046, 0.5, 0.1217], ["Pd", "1a", 0.4075, 0, 0.255], ["Pd", "1b", 0.1661, 0.5, 0.7464], ["As", "1a", 0.3213, 0, 0.5737], ["As", "1a", 0.7898, 0, 0.3177], ["As", "1b", 0.3104, 0.5, 0.0571], ["As", "1b", 0.769, 0.5, 0.7931]], "relaxed_in": "r²SCAN", "before_relaxation": {"source": "a calculated one from the Open Quantum Materials Database", "space_group": "Pm", "cell": {"a": 6.425, "b": 3.817, "c": 7.49, "beta": 90.68}, "sites": [["Hf", "1a", 0, 0, 0], ["Hf", "1b", 0.0791, 0.5, 0.3755], ["Ti", "1a", 0.5137, 0, 0.872], ["Ni", "1a", 0.9078, 0, 0.6254], ["Ni", "1b", 0.7032, 0.5, 0.1226], ["Pd", "1a", 0.4061, 0, 0.2534], ["Pd", "1b", 0.1699, 0.5, 0.7438], ["As", "1a", 0.3288, 0, 0.5729], ["As", "1a", 0.7891, 0, 0.3183], ["As", "1b", 0.3099, 0.5, 0.0553], ["As", "1b", 0.769, 0.5, 0.7929]]}}, "notes_on_the_results": {"notes": ["Through its 5 As, Hf1 shares edges with 4 Hf, 2 Ti, 3 Ni and 3 Pd, and corners with 4 Ti, 5 Ni and 3 Pd. Through its 5 As, Hf2 shares edges with 4 Hf, 3 Ni and 3 Pd, and corners with 4 Ti, 3 Ni and 5 Pd. Through its 5 As, Ti shares edges with 2 Hf, 2 Ti, 3 Ni and 3 Pd, and corners with 8 Hf, 3 Ni and 5 Pd. Through its 4 As, Ni1 shares edges with 3 Hf, 1 Ti and 2 Pd, and corners with 3 Hf, 3 Ti, 6 Ni (Ni–As–Ni 102 to 129°) and 2 Pd. Through its 4 As, Ni2 shares edges with 3 Hf, 2 Ti and 2 Pd, and corners with 5 Hf, 6 Ni (Ni–As–Ni 102 to 129°) and 2 Pd. Through its 4 As, Pd1 shares edges with 3 Hf, 1 Ti and 2 Ni, and corners with 5 Hf, 3 Ti, 2 Ni and 6 Pd (Pd–As–Pd 100 to 130°). Through its 4 As, Pd2 shares edges with 3 Hf, 2 Ti and 2 Ni, and corners with 3 Hf, 2 Ti, 2 Ni and 6 Pd (Pd–As–Pd 98 to 130°).", "No lower state came from starting with parallel or opposed spins.", "It has no gap, as the valence and conduction bands overlap, by at least 0.24 eV.", "With spin–orbit coupling it has no gap, as the valence and conduction bands overlap by at least 0.20 eV. Without it there is none, as they overlap by at least 0.24 eV. The two overlaps come from different k-points, so a change in them needn't all be the coupling's."]}, "run_times": {"relaxation_and_ground_state": ["The learned potential PET-OMat, first guess at the structure, which DFT may not use (11 atoms): 8 s on 4 vCPUs (AMD EPYC).", "r²SCAN single point, 4 runs (11 atoms): from 30 s (54 k-points, spin-polarised) to 33 s (192 k-points, light settings) on 4 vCPUs (Intel Xeon), summing to 2.1 min.", "r²SCAN single point, 8 runs: from 13 s (11 atoms, 192 k-points, spin-polarised, light settings) to 48 s (22 atoms, 96 k-points, spin-polarised, light settings) on 16 vCPUs, summing to 3.6 min.", "r²SCAN relaxation (11 atoms, 210 k-points, 6 steps): 23 s on 16 vCPUs (Intel Xeon).", "r²SCAN single point with band energies, 3 runs (11 atoms, 240 k-points): from 11 s (bands at 25 k-points) to 67 s (bands at 1,147 k-points) on 16 vCPUs, summing to 2.3 min.", "r²SCAN single point with band energies (11 atoms, 240 k-points, bands at 10 k-points): 34 s on 4 vCPUs (Intel Xeon).", "r²SCAN single point with density of states (11 atoms, 96 k-points, 768-point k-mesh for the density of states): 18 s on 16 vCPUs (Intel Xeon).", "r²SCAN+SOC single point with density of states (11 atoms, 96 k-points, 768-point k-mesh for the density of states): 54 s on 16 vCPUs (AMD EPYC).", "r²SCAN+SOC single point with band energies (11 atoms, 96 k-points, bands at 15 k-points): 44 s on 16 vCPUs (Intel Xeon).", "Together these used 2.4 vCPU-hours."]}}